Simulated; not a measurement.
{"formula": "Ag3NiSb3S8", "space_group": "R-3m", "property": "magnetic moments under pressure", "method": {"name": "r²SCAN, from cells of slightly less and more volume with the shape and atoms relaxed, at 0 K", "program": "dft", "known_error": "In our tests of r²SCAN on three strongly magnetic metals, the net moment's fall with pressure was within 12% of the measured one in two of them, but three times too small in YFe₂, and in 29 crystals whose d ln m/d ln V was 1 or more, another meta-GGA found no magnetic order in half, and typically differed by a factor of two in the rest."}, "notes": ["The values leave out spin–orbit coupling.", "The remaining notes are on the crystal's structure and ground state.", "Without a U, r²SCAN can turn an insulating sulfide or selenide with moments into a metal, as r²SCAN did GaV₄S₈ in our tests, though most such metals had no gap in HSE06 either.", "r²SCAN can give a metal moments that are too large, or that the real one lacks, and can choose the wrong order."], "structure": {"cell": {"a": 7.536, "c": 18.949}, "sites": [["Ag", "9d", 0.5, 0, 0.5], ["Ni", "3a", 0, 0, 0], ["Sb", "9e", 0.5, 0, 0], ["S", "6c", 0, 0, 0.2492], ["S", "18h", 0.1544, 0.8456, 0.0767]], "relaxed_in": "r²SCAN", "starting_structure": "a calculated one from the Alexandria database"}, "values": {"log_moment_slope_with_log_volume": 0.09, "hydrostatic_bulk_modulus_GPa": 70.7}, "ground_state": {"method": "r²SCAN", "program": "dft", "energy_above_hull_meV_per_atom": 80, "magnetic_order": "antiferromagnetic"}, "notes_on_the_results": {"notes": ["With 2% less and more volume (steps of 0.02 in ln V), and the shape and atoms relaxed, in the same magnetic order, the pressure changes by +1.49 and −1.34 GPa, which is a bulk modulus of 70.7 GPa. Each 1% of volume changes a by 0.27% and c by 0.47%.", "The integral of the spin density's size, which is 0.14 μB per atom, changes by −0.19% when squeezed and by +0.18% when stretched, so d ln m/d ln V is 0.09."]}, "run_times": {"this_property": ["r²SCAN relaxation in a fixed cell, 7 runs (30 atoms, 150 k-points, spin-polarised): from 2.0 min to 5.5 min (both of those: 3 steps) on 16 vCPUs, summing to 25 min."]}}